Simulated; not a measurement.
{"formula": "Ca2YMg9", "space_group": "R-3m", "property": "electric field gradients and quadrupole couplings", "method": {"name": "r²SCAN", "program": "dft", "known_error": "In our tests on 74 crystals, 83 quadrupole couplings of various elements lay typically 10% from the measured ones, and within 25% four times in five, though small ones can be far off."}, "notes": ["The gradients are for atoms at rest. Vzz is the tensor's principal value of largest size. A coupling is the size of eQVzz/h, for the isotope's tabulated quadrupole moment Q (Stone, IAEA, INDC(NDS)-0833, 2021). A site's number counts its element's sites in the structure's order."], "caution": "Some of these results are doubtful; see the notes after them.", "values": {"sites": {"Ca": {"Vzz_1e21_V_per_m2": -0.08, "asymmetry": 0.0, "isotope": "43Ca", "quadrupole_coupling_size_MHz": 0.078, "highest_NQR_line_MHz": 0.017}, "Y": {"Vzz_1e21_V_per_m2": null}, "Mg1": {"Vzz_1e21_V_per_m2": -0.27, "asymmetry": 0.0, "Vzz_axis": "along c", "isotope": "25Mg", "quadrupole_coupling_size_MHz": 1.31, "highest_NQR_line_MHz": 0.392}, "Mg2": {"Vzz_1e21_V_per_m2": -0.4, "asymmetry": 0.0, "Vzz_axis": "along c", "isotope": "25Mg", "quadrupole_coupling_size_MHz": 1.93, "highest_NQR_line_MHz": 0.58}, "Mg3": {"Vzz_1e21_V_per_m2": -0.23, "asymmetry": 0.44, "Vzz_axis": "at 40° to its shortest bond (to Mg)", "isotope": "25Mg", "quadrupole_coupling_size_MHz": 1.1, "highest_NQR_line_MHz": 0.317}}}, "structure": {"cell": {"a": 6.109, "c": 29.507}, "sites": [["Ca", "6c", 0, 0, 0.1415], ["Y", "3a", 0, 0, 0], ["Mg", "3b", 0, 0, 0.5], ["Mg", "6c", 0, 0, 0.3336], ["Mg", "18h", 0.1654, 0.8346, 0.2511]], "relaxed_in": "r²SCAN", "starting_structure": "a calculated one from the Alexandria database"}, "ground_state": {"method": "r²SCAN", "program": "dft", "energy_above_hull_meV_per_atom": 35, "magnetic_order": "none"}, "notes_on_the_results": {"notes": ["In 10²¹ V/m², Vzz comes out as +0.99 (asymmetry 0.00) at Y. That isn't given as a value, since it changes much with the k-points.", "At Mg1, a coarser mesh of k-points changes the gradient by 10%.", "At Mg2, a coarser mesh of k-points changes the gradient by 8%.", "At Mg3, a coarser mesh of k-points changes the gradient by 19%.", "At Ca, a coarser mesh of k-points may change the gradient by up to a quarter, or by 0.04 × 10²¹ V/m² where it is small."]}, "run_times": {"this_property": ["r²SCAN single point with electric field gradients (12 atoms, 784 k-points): 10 s on 16 vCPUs (AMD EPYC).", "r²SCAN single point with electric field gradients (12 atoms, 256 k-points): 21 s on 4 vCPUs (AMD EPYC).", "Together these used 4.1 vCPU-minutes."]}}